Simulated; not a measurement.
{"formula": "Na4OsH6", "space_group": "R-3c", "property": "band gap", "method": {"name": "HSE06, without phonons or spin–orbit coupling, but for the values that name the coupling", "program": "dft", "known_error": "In our tests on 13 compounds of Ru, Rh or Os without moments, to which it gave under 2.3 eV, HSE06's gap was always wider than the measured one, by 0.35 eV on average."}, "notes": ["If this gap lies between the filled and the empty d levels of Os, excitations within that shell can absorb light far below it.", "The change that spin–orbit coupling makes to the gap is from HSE06 made self-consistent with it.", "Coordinates of k are in the reciprocal axes of the conventional cell."], "values": {"band_gap_eV": 3.32, "gap_type": "indirect", "valence_top_at": "zone-boundary point k = (0, 0.5, 1)", "conduction_bottom_at": "Γ", "least_direct_gap_eV": 3.36, "least_direct_gap_at": "Γ", "band_gap_with_spin_orbit_eV": 2.99, "gap_type_with_spin_orbit": "direct, or nearly so", "least_direct_gap_with_spin_orbit_eV": 2.99}, "structure": {"cell": {"a": 9.082, "c": 11.374}, "sites": [["Na", "6a", 0, 0, 0.25], ["Na", "18e", 0.3815, 0, 0.25], ["Os", "6b", 0, 0, 0], ["H", "36f", 0.0306, 0.1702, 0.4124]], "relaxed_in": "r²SCAN", "starting_structure": "a guess, made by putting other elements into another crystal's structure, and relaxing or resizing it with learned potentials"}, "ground_state": {"method": "r²SCAN", "program": "dft", "energy_above_hull_meV_per_atom": 0, "band_gap_eV": 2.53, "band_gap_with_spin_orbit_eV": 2.25, "magnetic_order": "none"}, "run_times": {"this_property": ["HSE06 single point with band energies, 2 runs (22 atoms): 28 s (32 k-points, bands at 2 k-points) and 41 s (3×3×3 k-mesh, bands at 1 k-point) on 16 vCPUs (Intel Xeon).", "HSE06+SOC single point with band energies (22 atoms, 3×3×3 k-mesh, bands at 1 k-point): 65 s on 16 vCPUs (Intel Xeon).", "Together these used 36 vCPU-minutes."]}}